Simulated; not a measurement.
{"formula": "C15H15O2RuS", "space_group": "P-1", "property": "relaxed structure and formation energy", "method": {"name": "r²SCAN+rVV10", "program": "dft", "known_error": "On molecular and organic crystals with hydrogen in our tests, none with a Hubbard U, it put 14 formation energies 0.1 eV per atom below their measured enthalpies, and made volumes 5% too small, on average. Its competing phases and elements may have used any of our builds. Put on one zero, their energies agreed within 0.13 meV per atom in nine of ten, but about one magnetic run in fifty ended in another state."}, "notes": ["The hull is built from a list of measured and predicted phases of these elements, in the same method. Most of those were relaxed by a learned potential and then loosely by DFT, which in a few left the potential's cell as it was.", "In our tests the cohesive energies of 22 transition metals missed by 0.4 eV per atom on average, and a compound carries its elements' errors in proportion.", "The formation energy leaves out zero-point energy, which matters with so much hydrogen.", "The cohesive energy is relative to free atoms, and not to free molecules.", "An organic compound can lie far above the hull and still keep, since its bonds change only over high barriers.", "The groups are judged by their atoms' distances, and leave out bonds to metals.", "A label such as H1 counts that element's sites, in the structure's order.", "Our list of phases has no other structure of this formula, so none was compared.", "In a crystal of molecules, the gap in r²SCAN+rVV10 was typically 35 to 45% narrower than by G₀W₀ in our tests."], "values": {"formation_energy_eV_per_atom": -0.144, "energy_above_hull_meV_per_atom": 181, "cohesive_energy_eV_per_atom": 5.03, "band_gap_eV": 2.42, "gap_is_direct": false, "least_direct_gap_eV": 2.47, "density_g_per_cm3": 1.8, "volume_Å3_per_atom": 9.76, "magnetic_order": "none", "covalent_groups_of_non_metals_per_formula_unit": {"C13H15S": 1, "CO": 2}, "dimensions_of_bonding": 0, "is_polar": false, "nearest_neighbours_Å": {"H–C": 1.08, "C–O": 1.16, "C–C": 1.37, "C–S": 1.71, "Ru–C": 1.85}, "neighbours": {"Ru": "8 C at 1.85 to 2.32 Å", "H1, H2, H3, H4, H5, H6, H7, H8, H9, H10, H11, H12, H13, H14 and H15": "1 C at 1.08 to 1.10 Å", "C1, C6, C11 and C13": "3 H at 1.09 to 1.10 Å and 1 C at 1.49 Å", "C2, C3, C4, C7 and C9": "3 C at 1.43 to 1.49 Å and 1 Ru at 2.22 to 2.32 Å", "C5": "1 O at 1.16 Å and 1 Ru at 1.85 Å (O–C–Ru 175°)", "C8": "1 O at 1.18 Å and 2 Ru at 2.02 and 2.03 Å", "C10": "2 C at 1.37 and 1.46 Å (130° apart) and 1 S at 1.73 Å", "C12 and C14": "1 H at 1.08 Å and 2 C at 1.37 to 1.42 Å (C–C–C 113 to 114°)", "C15": "1 H at 1.08 Å, 1 C at 1.37 Å and 1 S at 1.71 Å (C–C–S 111°)", "O1 and O2": "1 C at 1.16 to 1.18 Å", "S": "2 C at 1.71 and 1.73 Å (93° apart)"}, "shortest_distances_of_other_pairs_Å": {"Ru–Ru": 2.74}, "lowest_mixture_of_other_formulas": [{"formula": "CH4", "space_group": "I-43m", "share_of_atoms": 0.404, "formation_energy_eV_per_atom": -0.258, "structure_is_from": "the Materials Project"}, {"formula": "C", "share_of_atoms": 0.36}, {"formula": "H2O", "space_group": "R-3", "share_of_atoms": 0.176, "formation_energy_eV_per_atom": -1.067, "structure_is_from": "the Materials Project"}, {"formula": "RuS2", "space_group": "Pa-3", "share_of_atoms": 0.044, "formation_energy_eV_per_atom": -0.74, "structure_is_from": "the Materials Project"}, {"formula": "Ru", "share_of_atoms": 0.015}], "energy_above_that_mixture_meV_per_atom": 181}, "structure": {"cell": {"a": 8.255, "b": 8.619, "c": 9.809, "alpha": 81.11, "beta": 74.81, "gamma": 83.4}, "sites": [["Ru", "2i", 0.0169, 0.095, 0.3724], ["H", "2i", 0.0685, 0.7402, 0.1008], ["H", "2i", 0.0598, 0.4552, 0.1378], ["H", "2i", 0.1021, 0.7182, 0.2729], ["H", "2i", 0.1035, 0.2855, 0.7478], ["H", "2i", 0.1423, 0.3797, -0.0264], ["H", "2i", 0.2075, 0.5601, 0.5973], ["H", "2i", 0.2564, 0.344, 0.1051], ["H", "2i", 0.3037, 0.9394, 0.9829], ["H", "2i", 0.3538, 0.9223, 0.1488], ["H", "2i", 0.3264, 0.1256, 0.5998], ["H", "2i", 0.3702, 0.1036, 0.0355], ["H", "2i", 0.3877, 0.0688, 0.7596], ["H", "2i", 0.4243, 0.9354, 0.6335], ["H", "2i", 0.3884, 0.5966, 0.193], ["H", "2i", 0.4614, 0.3495, 0.6159], ["C", "2i", 0.0145, 0.7702, 0.2088], ["C", "2i", 0.0116, 0.055, 0.7963], ["C", "2i", 0.0429, 0.2079, 0.1492], ["C", "2i", 0.1175, 0.0505, 0.1404], ["C", "2i", 0.114, 0.2526, 0.4242], ["C", "2i", 0.1299, 0.3547, 0.0885], ["C", "2i", 0.1356, 0.8007, 0.7848], ["C", "2i", 0.1689, 0.9181, 0.4459], ["C", "2i", 0.1676, 0.9642, 0.7509], ["C", "2i", 0.2619, 0.6677, 0.7629], ["C", "2i", 0.2959, 0.0018, 0.0737], ["C", "2i", 0.2843, 0.5565, 0.672], ["C", "2i", 0.3349, 0.0266, 0.6821], ["C", "2i", 0.4206, 0.4431, 0.6819], ["C", "2i", 0.5019, 0.4683, 0.7803], ["O", "2i", 0.1745, 0.3572, 0.4474], ["O", "2i", 0.3009, 0.8507, 0.4012], ["S", "2i", 0.4122, 0.6309, 0.861]], "relaxed_in": "r²SCAN+rVV10", "before_relaxation": {"source": "a measured one from the Crystallography Open Database", "space_group": "P-1", "cell": {"a": 8.269, "b": 8.899, "c": 10.056, "alpha": 81.83, "beta": 76.08, "gamma": 82.88}, "sites": [["Ru", "2i", 0.0145, 0.0927, 0.3768], ["H", "2i", 0.0294, 0.7648, 0.1115], ["H", "2i", 0.0661, 0.4319, 0.1557], ["H", "2i", 0.0946, 0.7442, 0.2477], ["H", "2i", 0.097, 0.2558, 0.7449], ["H", "2i", 0.124, 0.3718, 0.011], ["H", "2i", 0.2217, 0.555, 0.5996], ["H", "2i", 0.2372, 0.3323, 0.1182], ["H", "2i", 0.29, 0.9798, 0.9937], ["H", "2i", 0.3272, 0.9217, 0.139], ["H", "2i", 0.3276, 0.1035, 0.628], ["H", "2i", 0.3539, 0.0902, 0.0741], ["H", "2i", 0.3905, 0.0244, 0.7583], ["H", "2i", 0.4104, 0.9352, 0.6308], ["H", "2i", 0.4166, 0.5992, 0.195], ["H", "2i", 0.4556, 0.3607, 0.6328], ["C", "2i", 0.0043, 0.7872, 0.2053], ["C", "2i", 0.018, 0.043, 0.7921], ["C", "2i", 0.0383, 0.2085, 0.1637], ["C", "2i", 0.1104, 0.0564, 0.1501], ["C", "2i", 0.1213, 0.238, 0.4312], ["C", "2i", 0.1239, 0.3485, 0.1072], ["C", "2i", 0.139, 0.7962, 0.7731], ["C", "2i", 0.1653, 0.9142, 0.4472], ["C", "2i", 0.1719, 0.9517, 0.7456], ["C", "2i", 0.2643, 0.663, 0.7537], ["C", "2i", 0.2858, 0.0077, 0.0833], ["C", "2i", 0.2855, 0.5553, 0.6641], ["C", "2i", 0.3402, 0.0088, 0.6853], ["C", "2i", 0.4219, 0.4423, 0.6847], ["C", "2i", 0.4936, 0.4636, 0.7814], ["O", "2i", 0.187, 0.3316, 0.4569], ["O", "2i", 0.2945, 0.8491, 0.4011], ["S", "2i", 0.4023, 0.6221, 0.86]]}}, "measured": ["Measured at an unlisted temperature: a = 8.269 Å, b = 8.899 Å, c = 10.056 Å, α = 81.83°, β = 76.08° and γ = 82.88° (Ma et al., Acta Crystallographica E, 2009; COD 2222747). The relaxed volume is 6.3% smaller. In the measured cell, the relaxed fractional coordinates put every atom but H within 0.26 Å of its measured place, and every H within 0.40 Å. A measured place of H is often rough, above all where it was found with X-rays, which hardly see H and put it too near the atom that it is bonded to."], "notes_on_the_results": {"notes": ["DFT reaches this structure both by itself and after a learned potential has taken the relaxation's first steps. No distortion of lower symmetry was looked for, except any that an order of spins or orbitals brings, so the crystal may be unstable against one.", "Its volume ends 6% smaller than in the measured structure from which it began. The calculation leaves out thermal and zero-point expansion.", "The strongest bonds, judged by their lengths, form separate Ru₂H₃₀C₃₀O₄S₂ groups, and the shortest contact between those is H–H at 2.27 Å. Between atoms other than H it is C–O at 3.16 Å.", "The formation energy is relative to hcp Ru, H₂ molecules, graphite, O₂ molecules and orthorhombic S₈.", "No moments survive from a start with parallel spins.", "The band gap is indirect, from the zone-boundary point k = (0.5, 0.5, 0.5) to the zone-boundary point k = (0.5, 0.5, 0). The least direct gap lies at the zone-boundary point k = (0.5, 0.5, 0.5). Here k is in the reciprocal axes of the conventional cell."]}, "run_times": {"relaxation_and_ground_state": ["The learned potential PET-MAD, first guess at the structure, which DFT may not use (68 atoms): 43 s on 4 vCPUs (AMD EPYC).", "r²SCAN+rVV10 single point, 2 runs (68 atoms, 18 k-points, spin-polarised): 17 to 20 s each on 16 vCPUs.", "r²SCAN+rVV10 relaxation, 3 runs (68 atoms): from 26 s (72 k-points, 2 steps) to 55 s (18 k-points, 14 steps) on 16 vCPUs, summing to 1.9 min.", "r²SCAN+rVV10 single point with band energies, 3 runs (68 atoms, 18 k-points): from 18 s (bands at 61 k-points) to 42 s (bands at 30 k-points) on 16 vCPUs, summing to 95 s.", "Together these used 68 vCPU-minutes."]}}